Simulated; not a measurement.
{"material": "amorphous B₀.₉Al₀.₁O₁.₅ on monolayer WS₂", "family": "amorphous insulators on monolayer channels", "design": {"channel": "WS2", "host": "B", "guest": "Al", "share": 0.1, "nitrogen": 0}, "what": "one cell of amorphous B₀.₉Al₀.₁O₁.₅", "formula": "Al5B47O78", "method": "Quenched from the melt with the learned potential PET-MAD, which also gave the vibrations, and relaxed with its cell in r²SCAN (our DFT code). The gap with vibrations is from one snapshot, so its difference from the gap at rest is noisy. A gap is at Γ. It passes over one filled level for every 20 anions, and up to as many empty ones that are spread over fewer than ten atoms. The optical permittivity is from r²SCAN in VASP.", "check_against_measurements": {"summary": "This method failed its check, against 20 barriers for holes by photoemission on MoS₂ and WS₂ of one or more layers. A change of insulator was 1.31 eV off (root mean square), where 0.5 was allowed and predicting no change gives 1.28. The values were 1.0 eV off, and the worst, one each of TiO₂ and ZnO, 2.5 eV. Three changes of channel on silica were 0.95 eV off, against 0.57. Six conduction edges by internal photoemission were from 0.4 eV too low to 1.4 eV too high. These figures are from before hydrogen was tethered to the anions in the melt. The channel's gap, which the barrier for electrons subtracts, is unchecked, as are the density, the permittivity and the bonds.", "properties": {}}, "caveats": ["By our own rule, a cell is partly crystallised if its cations' strongest Bragg peak is over half a perfect crystal's. Glassy ones have 0.15 to 0.4 of it, and some lie between.", "The hybrid's gaps of these glasses can miss those of real films by about 2 eV either way. Silica's is 9.9 eV against a measured 8.9 (Afanas'ev and Stesmans, 2000)."], "quench_ps": 13.8, "partly_crystallised": false, "density_g_cm3": 1.678, "optical_permittivity_zz": 1.983, "gap_ev": {"r2scan": 5.966, "hse06": 7.068, "dielectric_dependent_pbe0": 10.371, "dielectric_dependent_pbe0_with_vibrations": 9.968}, "cations": {"Al": {"anions_around": 4.0, "median_bond_angstrom": 1.735}, "B": {"anions_around": 3.0, "median_bond_angstrom": 1.365}}, "largest_force_left_ev_angstrom": 0.031, "structure_from_learned_potential": {"lattice_angstrom": [[12.15, 0.0, 0.0], [0.0, 12.15, 0.0], [0.0, 0.0, 12.15]], "sites_fractional": [["O", 0.8717, 0.0495, 0.7136], ["O", 0.2266, 0.3971, 0.4941], ["O", 0.3693, 0.9748, 0.8875], ["O", 0.8869, 0.7563, 0.7193], ["B", 0.7123, 0.5035, 0.0612], ["O", 0.5301, 0.3896, 0.7252], ["O", 0.1722, 0.5215, 0.2434], ["O", 0.144, 0.0172, 0.9917], ["O", 0.6815, 0.7836, 0.0426], ["Al", 0.9495, 0.4038, 0.5644], ["B", 0.0753, 0.5228, 0.1854], ["B", 0.1423, 0.3431, 0.4372], ["B", 0.7372, 0.2134, 0.8292], ["B", 0.9683, 0.8101, 0.6698], ["B", 0.9542, 0.6405, 0.5518], ["B", 0.4775, 0.5803, 0.8966], ["O", 0.9649, 0.3393, 0.69], ["O", 0.8386, 0.2862, 0.2573], ["B", 0.3213, 0.4486, 0.4748], ["B", 0.9576, 0.9919, 0.7522], ["O", 0.0111, 0.8004, 0.0767], ["O", 0.7002, 0.9792, 0.6459], ["O", 0.705, 0.3348, 0.6528], ["O", 0.6357, 0.1885, 0.0759], ["B", 0.0653, 0.8005, 0.4879], ["B", 0.77, 0.7812, 0.107], ["O", 0.9648, 0.078, 0.4326], ["O", 0.7905, 0.1333, 0.37], ["O", 0.9858, 0.9936, 0.1059], ["O", 0.1755, 0.2735, 0.3528], ["O", 0.1404, 0.2811, 0.7602], ["Al", 0.4002, 0.3916, 0.6722], ["O", 0.8718, 0.6779, 0.4877], ["O", 0.2507, 0.6969, 0.2793], ["B", 0.2148, 0.2432, 0.6858], ["B", 0.2657, 0.2827, 0.2884], ["O", 0.3177, 0.0143, 0.2127], ["B", 0.8106, 0.5933, 0.2143], ["O", 0.5207, 0.5632, 0.4699], ["O", 0.6655, 0.3009, 0.8355], ["Al", 0.2662, 0.9138, 0.9574], ["B", 0.9013, 0.2863, 0.9306], ["O", 0.0058, 0.0134, 0.8513], ["O", 0.445, 0.3935, 0.1353], ["O", 0.4528, 0.5079, 0.9794], ["O", 0.7924, 0.1108, 0.1792], ["B", 0.9448, 0.8897, 0.0998], ["O", 0.7556, 0.6721, 0.8209], ["B", 0.3794, 0.4372, 0.2132], ["O", 0.5067, 0.0947, 0.9482], ["O", 0.6153, 0.4585, 0.0849], ["O", 0.3933, 0.6271, 0.8404], ["B", 0.0897, 0.0329, 0.0921], ["O", 0.6666, 0.8434, 0.5152], ["B", 0.4769, 0.9894, 0.9043], ["O", 0.0175, 0.8938, 0.4574], ["O", 0.2999, 0.8648, 0.0856], ["B", 0.0315, 0.3097, 0.7721], ["O", 0.6991, 0.1222, 0.7713], ["O", 0.843, 0.579, 0.3201], ["B", 0.4201, 0.6153, 0.4715], ["B", 0.2621, 0.59, 0.2468], ["O", 0.0488, 0.6158, 0.1223], ["O", 0.0218, 0.7455, 0.585], ["O", 0.3316, 0.069, 0.5212], ["O", 0.0105, 0.4361, 0.189], ["O", 0.7457, 0.5563, 0.971], ["B", 0.7201, 0.1145, 0.0999], ["B", 0.2222, 0.0909, 0.5382], ["O", 0.3266, 0.5572, 0.4462], ["O", 0.7103, 0.7029, 0.383], ["B", 0.6516, 0.7934, 0.4154], ["B", 0.1535, 0.7327, 0.3223], ["O", 0.6899, 0.0309, 0.0176], ["O", 0.0657, 0.7581, 0.2578], ["O", 0.1401, 0.0885, 0.1729], ["B", 0.7239, 0.9344, 0.5462], ["B", 0.8082, 0.7683, 0.8022], ["O", 0.8344, 0.2079, 0.8803], ["B", 0.5264, 0.4526, 0.4898], ["B", 0.5976, 0.1095, 0.0037], ["B", 0.8074, 0.6518, 0.4], ["O", 0.8149, 0.407, 0.512], ["O", 0.5821, 0.6101, 0.869], ["O", 0.5774, 0.8281, 0.3399], ["O", 0.362, 0.5495, 0.2157], ["B", 0.8094, 0.1829, 0.2701], ["O", 0.8057, 0.975, 0.4811], ["O", 0.0384, 0.352, 0.4655], ["O", 0.7916, 0.4976, 0.1506], ["B", 0.5051, 0.455, 0.0618], ["B", 0.3706, 0.9648, 0.5005], ["O", 0.9869, 0.5452, 0.585], ["B", 0.364, 0.6237, 0.7307], ["B", 0.0443, 0.723, 0.1509], ["O", 0.3188, 0.28, 0.6866], ["O", 0.9975, 0.3134, 0.8814], ["O", 0.1438, 0.7435, 0.4346], ["B", 0.6286, 0.3418, 0.7359], ["O", 0.3406, 0.8846, 0.5747], ["B", 0.3441, 0.91, 0.177], ["O", 0.4231, 0.3994, 0.5145], ["O", 0.7884, 0.8644, 0.8537], ["O", 0.157, 0.8782, 0.8674], ["O", 0.0057, 0.9119, 0.6854], ["O", 0.3425, 0.724, 0.681], ["O", 0.4235, 0.8571, 0.2363], ["O", 0.4153, 0.7236, 0.4966], ["O", 0.802, 0.6936, 0.1697], ["B", 0.0447, 0.0043, 0.4567], ["Al", 0.8882, 0.3745, 0.1591], ["Al", 0.6818, 0.893, 0.9481], ["O", 0.8712, 0.3244, 0.0297], ["B", 0.4767, 0.8778, 0.3332], ["O", 0.3334, 0.3743, 0.2952], ["O", 0.1794, 0.1622, 0.612], ["O", 0.6198, 0.3966, 0.4883], ["O", 0.1515, 0.0295, 0.4734], ["O", 0.2934, 0.202, 0.2168], ["O", 0.8346, 0.8759, 0.1111], ["O", 0.5549, 0.913, 0.8901], ["O", 0.438, 0.9465, 0.4133], ["B", 0.6908, 0.6136, 0.8898], ["B", 0.0956, 0.9643, 0.8957], ["O", 0.3539, 0.5273, 0.6777], ["B", 0.365, 0.7752, 0.5845], ["B", 0.2497, 0.1008, 0.1998], ["B", 0.8526, 0.0623, 0.429], ["B", 0.7161, 0.3809, 0.5501], ["B", 0.7588, 0.0497, 0.7114]]}, "structure_after_r2scan": {"lattice_angstrom": [[12.262, 0.253, 0.141], [0.253, 12.402, -0.415], [0.141, -0.415, 12.325]], "sites_fractional": [["O", 0.9025, 0.031, 0.7861], ["O", 0.2232, 0.4086, 0.476], ["O", 0.374, 0.981, 0.9144], ["O", 0.8585, 0.7314, 0.7187], ["B", 0.7101, 0.5275, 0.0445], ["O", 0.5165, 0.3643, 0.7096], ["O", 0.1694, 0.5129, 0.2148], ["O", 0.1652, 0.9669, 0.0266], ["O", 0.6906, 0.8252, 0.067], ["Al", 0.9421, 0.4, 0.5352], ["B", 0.0728, 0.5241, 0.162], ["B", 0.1505, 0.3413, 0.4216], ["B", 0.7528, 0.2217, 0.7951], ["B", 0.9419, 0.7841, 0.6786], ["B", 0.9118, 0.6363, 0.5331], ["B", 0.4656, 0.5577, 0.8979], ["O", 0.9586, 0.3596, 0.6649], ["O", 0.8307, 0.3145, 0.2211], ["B", 0.3219, 0.4486, 0.4674], ["B", 0.9695, 0.9454, 0.8036], ["O", 0.016, 0.8022, 0.0847], ["O", 0.8239, 0.9791, 0.6185], ["O", 0.7045, 0.3569, 0.6493], ["O", 0.641, 0.2083, 0.0615], ["B", 0.0324, 0.7935, 0.4906], ["B", 0.7797, 0.8134, 0.125], ["O", 0.9754, 0.0783, 0.445], ["O", 0.8575, 0.1715, 0.3354], ["O", 0.0158, 0.9866, 0.1547], ["O", 0.1959, 0.2662, 0.3425], ["O", 0.1312, 0.3244, 0.7455], ["Al", 0.3909, 0.3802, 0.6577], ["O", 0.8189, 0.6765, 0.4917], ["O", 0.2334, 0.6811, 0.2873], ["B", 0.1981, 0.2585, 0.6788], ["B", 0.2859, 0.2728, 0.2783], ["O", 0.3715, 0.0015, 0.1886], ["B", 0.7934, 0.6218, 0.2084], ["O", 0.526, 0.5413, 0.4795], ["O", 0.657, 0.2832, 0.8095], ["Al", 0.2978, 0.8886, 0.9732], ["B", 0.8892, 0.3317, 0.9018], ["O", 0.02, 0.9466, 0.9015], ["O", 0.47, 0.3973, 0.1384], ["O", 0.4476, 0.5029, 0.9889], ["O", 0.8008, 0.1325, 0.1569], ["B", 0.9605, 0.896, 0.1263], ["O", 0.701, 0.6911, 0.8113], ["B", 0.3871, 0.4337, 0.2071], ["O", 0.5116, 0.1054, 0.9462], ["O", 0.6251, 0.4667, 0.0624], ["O", 0.3777, 0.5967, 0.847], ["B", 0.1211, 0.0061, 0.1275], ["O", 0.7097, 0.8827, 0.5053], ["B", 0.4809, 0.997, 0.9181], ["O", 0.9887, 0.8904, 0.4705], ["O", 0.35, 0.8334, 0.087], ["B", 0.0207, 0.3501, 0.7511], ["O", 0.7496, 0.1298, 0.7248], ["O", 0.7973, 0.5985, 0.3139], ["B", 0.4287, 0.6014, 0.4827], ["B", 0.2531, 0.5797, 0.2385], ["O", 0.0528, 0.6173, 0.106], ["O", 0.9794, 0.7362, 0.5742], ["O", 0.3033, 0.044, 0.5674], ["O", 0.0006, 0.4481, 0.1643], ["O", 0.7299, 0.592, 0.9637], ["B", 0.7261, 0.1361, 0.0833], ["B", 0.1959, 0.0753, 0.5765], ["O", 0.336, 0.5536, 0.4468], ["O", 0.6704, 0.7333, 0.3857], ["B", 0.6408, 0.8337, 0.4341], ["B", 0.1341, 0.7215, 0.3255], ["O", 0.6983, 0.0488, 0.0039], ["O", 0.0509, 0.7465, 0.2592], ["O", 0.1837, 0.0628, 0.1965], ["B", 0.7718, 0.9694, 0.5211], ["B", 0.7827, 0.7616, 0.8018], ["O", 0.8446, 0.2431, 0.8475], ["B", 0.5244, 0.4318, 0.4866], ["B", 0.6035, 0.1256, 0.9941], ["B", 0.7617, 0.6695, 0.3988], ["O", 0.8086, 0.3813, 0.4909], ["O", 0.568, 0.574, 0.8572], ["O", 0.544, 0.883, 0.4151], ["O", 0.3573, 0.5422, 0.2148], ["B", 0.8294, 0.2109, 0.2401], ["O", 0.7856, 0.0382, 0.4404], ["O", 0.0453, 0.3459, 0.4466], ["O", 0.7856, 0.532, 0.1333], ["B", 0.5146, 0.4568, 0.0602], ["B", 0.3371, 0.94, 0.5325], ["O", 0.9563, 0.5431, 0.544], ["B", 0.3614, 0.6058, 0.7371], ["B", 0.0422, 0.7196, 0.1482], ["O", 0.3037, 0.279, 0.6649], ["O", 0.9789, 0.3724, 0.8567], ["O", 0.1144, 0.7374, 0.4359], ["B", 0.6212, 0.3353, 0.7206], ["O", 0.3463, 0.8666, 0.6097], ["B", 0.3836, 0.8889, 0.1768], ["O", 0.4178, 0.3885, 0.5024], ["O", 0.7871, 0.8557, 0.8612], ["O", 0.1935, 0.8375, 0.8896], ["O", 0.997, 0.8653, 0.7228], ["O", 0.3535, 0.7091, 0.7024], ["O", 0.438, 0.841, 0.2581], ["O", 0.4255, 0.7069, 0.5192], ["O", 0.8051, 0.7223, 0.1785], ["B", 0.0297, 0.9933, 0.484], ["Al", 0.875, 0.4035, 0.1323], ["Al", 0.6866, 0.9048, 0.9568], ["O", 0.8475, 0.3688, 0.9998], ["B", 0.446, 0.8769, 0.3646], ["O", 0.3384, 0.3691, 0.278], ["O", 0.1534, 0.1674, 0.6275], ["O", 0.6135, 0.3675, 0.4833], ["O", 0.1261, 0.9986, 0.5339], ["O", 0.328, 0.185, 0.2165], ["O", 0.8506, 0.8978, 0.1373], ["O", 0.5592, 0.9179, 0.904], ["O", 0.3552, 0.9148, 0.4233], ["B", 0.6646, 0.6183, 0.8783], ["B", 0.1185, 0.9089, 0.9324], ["O", 0.3506, 0.5168, 0.6712], ["B", 0.3736, 0.7586, 0.6094], ["B", 0.2939, 0.0822, 0.1999], ["B", 0.8722, 0.0948, 0.4059], ["B", 0.7128, 0.3706, 0.5397], ["B", 0.8262, 0.0479, 0.7089]]}, "run_times": ["r²SCAN and HSE06 on the channel in our DFT code, 2 runs (3 to 12 atoms): 22 to 28 s each on 16 vCPUs (AMD EPYC, Intel Xeon).", "melt, quench and vibrations of the glass with PET-MAD, 6 runs (130 atoms): 1,109 to 1,446 s each on 4 vCPUs (Intel Xeon).", "r²SCAN relaxation of the glass in our DFT code, 6 runs (130 atoms): 233 to 2,054 s each on 16 vCPUs (AMD EPYC, Intel Xeon).", "levels of the glass in our DFT code, once with HSE06 and twice with dielectric-dependent PBE0, 6 runs (130 atoms): 219 to 491 s each on 16 vCPUs (AMD EPYC, Intel Xeon).", "melt and quench of the film with PET-MAD, 16 runs (157 atoms): 1,131 to 3,409 s each on 4 vCPUs (AMD EPYC, Intel Xeon).", "relaxation of the sheet on the film with PET-MAD and D3, 16 runs (193 atoms): 766 to 889 s each on 4 vCPUs (AMD EPYC).", "r²SCAN+rVV10 relaxation of the stack in our DFT code, 16 runs (193 atoms): 57 to 166 s each on 16 vCPUs (AMD EPYC, Intel Xeon)."]}